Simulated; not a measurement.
{"formula": "AgAl3As2Se2", "space_group": "P-4m2", "property": "spin–orbit splittings at the band edges", "method": {"name": "r²SCAN with spin–orbit coupling", "program": "dft", "known_error": "In our tests on 11 semiconductors with no atom heavier than tellurium, r²SCAN's split-off energies were typically 5% under the measured ones (in Carrier and Wei, arXiv:cond-mat/0403409), while its gaps are usually too narrow, and its spin splittings have had only one test against measurement (Sakano et al., arXiv:1205.3005)."}, "notes": ["The bands, and so the gap, were made self-consistent with spin–orbit coupling, with no atom moved.", "The remaining notes are on the crystal's structure and ground state.", "r²SCAN puts Cu's and Ag's filled d levels too high, so such a compound's gap is typically 0.6 to 1.1 eV too narrow, and can close."], "structure": {"cell": {"a": 3.989, "c": 11.961}, "sites": [["Ag", "1a", 0, 0, 0], ["Al", "1d", 0, 0, 0.5], ["Al", "2f", 0.5, 0.5, 0.2621], ["As", "2g", 0, 0.5, 0.3806], ["Se", "2g", 0, 0.5, 0.8536]], "relaxed_in": "r²SCAN", "starting_structure": "a calculated one, made by putting other elements into a structure from the Materials Project or the Crystallography Open Database and relaxing it with the learned potential PET-OMat"}, "values": {"r²SCAN_gap_without_the_coupling_eV": 1.66, "r²SCAN_gap_with_the_coupling_eV": 1.6, "valence_top_at": "Γ", "conduction_bottom_at": "Γ", "valence_spin_splitting_meV": 0, "valence_spin_splitting_coefficient_α_eV_Å": "under 0.05", "conduction_spin_splitting_meV": 0, "conduction_spin_splitting_coefficient_α_eV_Å": "under 0.05"}, "ground_state": {"method": "r²SCAN", "program": "dft", "energy_above_hull_meV_per_atom": 18, "magnetic_order": "none"}, "notes_on_the_results": {"notes": ["Without the coupling, neither edge is a threefold level that lies clear of the other bands, so no split-off energy is given.", "Spins at the valence edge: the band's two branches lie within 1 meV of each other. Near Γ they have no splitting that is linear in k, or one with a coefficient under 0.05 eV Å.", "Spins at the conduction edge: the band's two branches lie within 1 meV of each other. Near Γ they have no splitting that is linear in k, or one with a coefficient under 0.05 eV Å."]}, "run_times": {"this_property": ["r²SCAN+SOC single point with band energies (8 atoms, 50 k-points, with a search for the band edges): 84 s on 16 vCPUs (AMD EPYC)."]}}